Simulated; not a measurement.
{"formula": "CaAgSeF", "space_group": "P4/nmm", "property": "lattice thermal conductivity", "of": {"temperature_K": 300}, "method": {"name": "harmonic phonons by finite displacements in r²SCAN", "program": "Our DFT code for the forces and phonopy 4.13 for the interpolation, with our own scripts for the force constants and sums", "known_error": "In our tests of r²SCAN, 11 of 136 crystals with a measured structure had an imaginary mode, and in 7 crystals whose lowest mode was at 20i to 73i cm⁻¹, VASP's lay within 9 cm⁻¹ of it."}, "notes": ["The remaining notes are on the crystal's structure and ground state.", "r²SCAN puts Cu's and Ag's filled d levels too high, so such a compound's gap is typically 0.6 to 1.1 eV too narrow, and can close."], "caution": "Some of these results are doubtful; see the notes after them.", "structure": {"origin_choice": 2, "cell": {"a": 3.991, "c": 9.229}, "sites": [["Ag", "2a", 0.75, 0.25, 0], ["Ca", "2c", 0.25, 0.25, 0.3624], ["Se", "2c", 0.25, 0.25, 0.7899], ["F", "2b", 0.75, 0.25, 0.5]], "relaxed_in": "r²SCAN", "starting_structure": "a calculated one, made by putting other elements into a structure from the Materials Project or the Crystallography Open Database and relaxing it with the learned potential PET-OMat"}, "values": {"conductivity_W_per_m_K": null}, "ground_state": {"method": "r²SCAN", "program": "our DFT code", "energy_above_hull_meV_per_atom": 21, "magnetic_order": "none"}, "notes_on_the_results": {"notes": ["No conductivity was calculated, since the Boltzmann equation needs every phonon to be real.", "There are imaginary modes at 2 of the 7 wavevectors that were calculated. The lowest calculated mode is 14i cm⁻¹ at A. It has 100% of its kinetic energy on Ag, and moves the atoms mostly perpendicular to c. Ag moves furthest. So the crystal would probably distort at 0 K, unless zero-point motion prevents it. Heat can make such a structure stable, which harmonic phonons can't show."]}, "run_times": {"this_property": ["Our DFT code, r²SCAN single point, 9 runs (8 atoms, 144 k-points): 10 to 24 s each on 4 vCPUs (AMD EPYC), summing to 2.8 min.", "Our DFT code, r²SCAN single point, 22 runs: from 11 s (16 atoms, 72 k-points) to 46 s (32 atoms, 36 k-points) on 16 vCPUs (AMD EPYC), summing to 7.7 min.", "Our DFT code, r²SCAN DFPT permittivity and Born charges with their ground state (8 atoms, 100 k-points, further k-points of its own for the field's response): 56 s on 4 vCPUs (AMD EPYC).", "phonopy, phonon spectrum and thermal properties from given force constants (8 atoms): 2 s on 4 vCPUs (AMD EPYC).", "phonopy, phonon density of states from given force constants (8 atoms): 2 s on 4 vCPUs (AMD EPYC).", "Together these used 2.3 vCPU-hours."]}}